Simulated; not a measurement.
{"property": "adsorption energy", "adsorbate": "C2H6", "adsorbate_name": "ethane", "adsorbate_formula": "C2H6", "surface": "bare Mo(110)", "series": ["Adsorption of ethyl compounds, EtX, on bare Mo(110), changing the head group X", "Adsorption of the C2 hydrocarbons on bare Mo(110), changing the order of the C–C bond", "Adsorption of C2H6 on the close-packed faces of bare metals, changing the metal", "Adsorption of C2H6 on the metals, nitrides and oxides that meet in selective deposition, changing the surface"], "definition": "The energy of the slab with one adsorbate, less those of the relaxed clean slab and the free adsorbate, so that a negative one means binding. It has no zero-point, thermal or spin–orbit term.", "method": "Plane-wave PAW DFT, with a dipole correction and Gaussian smearing of 0.2 eV, extrapolated to none. r²SCAN+rVV10 relaxed the slabs at a cutoff of 570 eV with a Γ-centred 3×3 mesh. rev-vdW-DF2 and vdW-DF2 each relaxed the lowest structure and its references again, with no search of its own (so a looser form may be lower in it) and with the slab scaled to its own lattice, at 510 eV (570 for vdW-DF2). The free adsorbate is in a box, at Γ with 0.01 eV of smearing. The DFT code's cutoffs are the middle of a smooth edge, and its single points have its search for lower electronic states. The slab's runs have no spin.", "slab": "The slab was cut from the bulk crystal, with 4 atomic layers. The lowest 2 are held at the bulk's places. Its cell has 64 Mo, and one adsorbate on one side, which is 0.89 per nm².", "search": "The learned potential PET-MAD with D3 and another learned potential proposed poses from 240 starts and 48 further moves. DFT took a few steps in 10 trials, and went on to relax 4. The search was for the whole molecule, and didn't look for its reactions, whose products may lie much lower. Starts were put in contact, so a barrier may lie between the gas and a structure here.", "known_errors": "Against 16 measured energies of NH₃ and small organic molecules on Cu, Ag, Au and Pt, r²SCAN+rVV10 failed our check. It missed them by 0.22 eV on average (31% of their mean), always binding too strongly, and changes between like cases by 0.22 eV (42%). The other methods' errors in the energies were 11% in rev-vdW-DF2, 34% in vdW-DF2 and 55% in RPBE (4 cases). Against the RPA on its own structures, on Cu, Ru, Mo and TiN, r²SCAN+rVV10 bound molecules more strongly by 0.42 eV on average (44%, in 38 cases), and atoms and radicals by 0.45 eV (12%, in 17). rev-vdW-DF2 did so by 21% and 13%. In 70 random cases, two searches that were at least as thorough as this one differed by over 0.05 eV in five (by up to 1.2 eV, or about 50%), and in a sixth only one of them found a minimum with the molecule whole. So a lower structure is missed in a few per cent or more. In 25 cases, 1.3 to 2 times the area moved the energy by 0.02 eV on average (1%), and 0.19 at most. On ten metallic faces two more held layers moved CO's and O's energies by 0.06 eV on average (2%), and by 0.13 at most.", "adsorption_energy_eV": {"r²SCAN+rVV10": -0.33, "rev-vdW-DF2": -0.25, "vdW-DF2": -0.2}, "agreement": "The 3 functionals agree on the sign. They span 0.13 eV, or 39% of r²SCAN+rVV10's value.", "in_r²SCAN+rVV10": {"geometry": {"about": "A bond here is a distance within 0.4 Å of the sum of two covalent radii, or 0.3 Å with H, and a partial one within about 0.7 Å.", "binding": "Its H is near enough to the surface's Mo for a long or partial bond.", "bonds_to_the_surface": {"adsorbate H (which had bonds to 1 C) to surface Mo": {"ang": [2.39], "bond_index_ICOBI": [0.03]}}, "height_of_its_lowest_C_over_the_outermost_Mo_ang": 3.22, "its_most_changed_bonds_free_and_adsorbed_ang": {"C–H": [[1.091, 1.108], [1.091, 1.108], [1.091, 1.092], [1.091, 1.092]], "C–C": [[1.522, 1.515]]}, "largest_move_in_the_slab_but_for_H_ang": {"Mo": 0.02}, "shortest_distance_to_its_periodic_images_ang": 8.39}, "parts_of_the_energy_eV": {"straining_the_slab": 0.01, "straining_the_adsorbate": 0.02, "joining_the_two_in_those_shapes": -0.36}, "rVV10's_term_within_the_whole_eV": -0.23, "bader_charges_e": {"net_on_the_adsorbate's_atoms": -0.05, "at_its_closest_bonds_before_and_after": {"adsorbate H (which had bonds to 1 C)": [-0.02, -0.07], "surface Mo": [-0.07, -0.01]}}, "dipole_of_the_free_adsorbate_debye": 0.0, "work_function_clean_and_covered_eV": [4.74, 4.28], "d_band_centre_of_the_clean_site_from_the_fermi_level_eV": {"Mo": -0.22}, "structure": {"about": "In Å, from the slab's nearest atom, with z along the outward normal.", "cell_ang": [[10.891, 0.0, 0.0], [-3.63, 10.268, 0.0], [0.0, 0.0, 28.0]], "adsorbate": ["C -0.63 0.19 3.20", "C -2.10 -0.15 3.22", "H -0.12 -0.18 4.10", "H -0.45 1.26 3.12", "H -0.11 -0.31 2.36", "H -2.60 0.25 4.11", "H -2.29 -1.22 3.17", "H -2.63 0.32 2.37"], "nearest_atoms_of_the_slab": ["Mo 0.00 0.00 0.00", "Mo -2.75 0.01 0.00", "Mo 0.90 -2.57 -0.02", "Mo -3.65 2.58 -0.02", "Mo -0.92 2.59 -0.03", "Mo -1.83 -2.58 -0.03", "Mo 2.72 0.00 -0.02", "Mo -5.47 0.00 -0.02", "Mo 1.81 2.58 -0.02", "Mo -4.55 -2.57 -0.02"]}}, "as_the_other_functionals_relaxed_it": {"rev-vdW-DF2": {"lattice_longer_by_percent": 0.1, "distance_from_its_H_to_Mo_ang": 2.39}, "vdW-DF2": {"lattice_longer_by_percent": 2.7, "binding": "No atom of it is within bonding distance of the surface, and it has no ordinary hydrogen bond.", "distance_from_its_H_to_Mo_ang": 3.03}}, "orbital_levels_from_the_vacuum_eV": {"about": "An empty level within 1.2 eV of the vacuum is left out.", "r²SCAN+rVV10": {"free_adsorbate": {"highest_filled": -8.42}}}, "runs_below": "They are those on the slab with its adsorbate, and any that ran out of memory. The references' had like inputs, and are left out with their warnings. The first steps were stopped after six on purpose, which the DFT code can call a failure.", "run_times": ["relaxations with a learned potential, and not DFT (72 atoms): 15 s on one shared H100.", "search for poses with the learned potential PET-MAD-S 1.6.0 and D3 (72 atoms): 532 s on 16 vCPUs (Intel Xeon).", "r²SCAN+rVV10 first steps from several poses in the DFT code, 3 runs (72 atoms): 1,285 to 2,710 s each on 8 vCPUs (AMD EPYC).", "r²SCAN+rVV10 relaxation, 4 runs (72 atoms): 135 to 2,165 s each on 8 vCPUs (AMD EPYC, Intel Xeon).", "run in the DFT code that needed more memory, 2 runs: 310 to 383 s each on 8 vCPUs (AMD EPYC).", "r²SCAN+rVV10 single point (72 atoms): 293 s on 16 vCPUs (AMD EPYC).", "r²SCAN+rVV10 single point (72 atoms): 529 s on 8 vCPUs (AMD EPYC).", "rev-vdW-DF2 relaxation (72 atoms): 670 s on 8 vCPUs (AMD EPYC).", "rev-vdW-DF2 single point (72 atoms): 86 s on 8 vCPUs (AMD EPYC).", "vdW-DF2 relaxation (72 atoms): 1,601 s on 8 vCPUs (AMD EPYC).", "vdW-DF2 single point (72 atoms): 91 s on 16 vCPUs (AMD EPYC)."]}